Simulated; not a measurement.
{"formula": "CsVH2Br8", "space_group": "P-1", "property": "orbital make-up of the electronic states", "method": {"name": "r²SCAN+rVV10, with Löwdin's projections of the states", "program": "our DFT code", "known_error": "In our tests on 61 crystals, our DFT code and VASP agreed within 0.05 eV on a centre and 1 point on a share nine times in ten, but another choice of orbitals often changes a share by 10 to 60% of itself, and typically moves a centre by 0.1 eV, or by 0.3 for an early metal's d and 0.7 for a metal's p."}, "notes": ["Our DFT code projects the states on free atoms' orbitals, made orthogonal by Löwdin's method, and our own script averages over energy, so counts and shares are approximate.", "A shell's centre is the mean energy of the middle 80% of its filled states, over all its element's atoms, and its marks are the means around their 10% and 90% points. Its count includes its share of the bonds, so a formally empty shell has one too.", "Energies are from the valence-band top, and states are counted down to −12 eV, or −17 for Cs 5p, V 3d and Br 4p. A shell may have gaps between its marks, so its centre is a mean and needn't be a level. Weight in a distant band can pull a mark far out, and the centre too.", "The shares of the highest filled and the lowest empty state are means over any states that are degenerate with them. Those within 0.3 eV can differ, since a flatter band nearby can outweigh that state.", "The rest of the states lies in shells that aren't named, such as most elements' outer s, or in no orbital, as between the atoms. Most metals' empty p shells aren't projected on, so their neighbours' counts and shares take in part of that weight.", "The empty d shell of Cs isn't projected on, so the other atoms' shares take in part of that weight.", "These states are calculated without spin–orbit coupling, which would split Br 4p and Cs 5p."], "caution": "The crystal's structure or ground state is in some doubt; see the notes after the results.", "values": {"filled_shells": {"Cs 5p": {"electrons_per_atom": 6.0, "centre_eV": -6.8, "lower_mark_eV": -6.9, "upper_mark_eV": -6.6}, "V 3d": {"electrons_per_atom": 3.5, "centre_eV": -2.9, "lower_mark_eV": -5.1, "upper_mark_eV": -1.6}, "H 1s": {"electrons_per_atom": 0.6, "centre_eV": -5.13, "lower_mark_eV": -5.2, "upper_mark_eV": -4.5}, "Br 4p": {"electrons_per_atom": 5.3, "centre_eV": -1.76, "lower_mark_eV": -3.9, "upper_mark_eV": -0.4}}, "shares_within_0.3_eV_of_the_valence_band_top_percent": {"Br 4p": 98, "V 3d": 1, "the rest": 1}, "shares_within_0.3_eV_of_the_conduction_band_bottom_percent": {"V 3d": 72, "Br 4p": 27, "the rest": 1}, "shares_of_the_highest_filled_state_percent": {"Br 4p": 100}, "shares_of_the_lowest_empty_state_percent": {"V 3d": 79, "Br 4p": 20, "the rest": 1}}, "structure": {"cell": {"a": 6.55, "b": 6.414, "c": 9.118, "alpha": 88.81, "beta": 118.41, "gamma": 81.31}, "sites": [["Cs", "1a", 0, 0, 0], ["V", "1b", 0, 0, 0.5], ["H", "2i", 0.5329, 0.6289, 0.7103], ["Br", "2i", 0.0042, 0.3066, 0.3453], ["Br", "2i", 0.2993, 0.1072, 0.7559], ["Br", "2i", 0.312, 0.7905, 0.4546], ["Br", "2i", 0.6672, 0.5553, 0.8896]], "relaxed_in": "r²SCAN+rVV10", "starting_structure": "a calculated one from the Alexandria database"}, "ground_state": {"method": "r²SCAN+rVV10", "program": "our DFT code", "energy_above_hull_meV_per_atom": 38, "magnetic_order": "none"}, "notes_on_the_results": {"notes": ["The highest energy at which Cs 5p holds most of the states is −6.72 eV, and the next band begins 1.45 eV above that.", "The remaining notes are on the crystal's structure and ground state.", "The crystal's relaxation moved far from the starting structure.", "The crystal's strongest bonds, judged by their lengths, formed layers before its relaxation, and now form a three-dimensional network.", "At its size, the gap in r²SCAN+rVV10 is typically 20 to 40% too narrow, by our tests, and can be under half the real one."]}, "run_times": {"this_property": ["Our DFT code, r²SCAN+rVV10 single point with density of states (12 atoms, 100 k-points, 567-point k-mesh for the density of states): 72 s on 16 vCPUs (Intel Xeon)."]}}